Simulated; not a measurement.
{"material": "amorphous SiO₂/largely crystalline HfO₂ with an oxide layer of 50% Tc and 50% Y, at 3.6×10¹⁴ cations/cm²", "family": "thinner and thicker dipole layers between amorphous silica and largely crystalline hafnia", "design": {"dopant": "Tc", "codopant": "Y", "share": 50, "cations": 4}, "added_cations_1e14_per_cm2": {"Tc": 1.81, "Y": 1.81}, "method": "Learned potentials made this structure. NEP89 quenched the two films, and PET-MAD relaxed them, and then, with every mass set to 25 u, melted the middle of the stack at 5000 K, held it at 3200 K for 4.5 ps, cooled it to 1400 K in 9 ps and then to 100 K, and relaxed it. r²SCAN at 500 eV (PAW, Γ point, dipole correction) then relaxed it for up to 12 steps, towards 0.12 eV/Å. Atoms tagged 0 stayed where the potentials put them, and those tagged 2 moved as one body. The undoped stacks' and crystalline oxides' values were calculated beforehand in the DFT code, with the same PAW files. A threshold shift is the vacuum step of a blank, which is the same stack with a layer of HfO₂, less this stack's. In trials with Tc alone, at eight cations a cell, no chain of bonds joined the silica to the hafnia in 8 of 11 cells. The shift of such a cell is that of two separate faces with the oxide between them, and not of a bonded gate stack. The blank's layer has as many cations as this one. What HSE06 adds to the blank is taken from a blank with eight. No cell was tested for whether bonds still join the silica to the hafnia.", "check_against_measurements": "At this dose the method failed its check. With La, Al and Y, mean shifts from the blank were 0.165 V off, where predicting no shift gives 0.166, though the three came out in the measured order. From the stack with no layer, which wasn't the check's zero, they were 0.05 V off. The measured values were interpolated or scaled from other doses, and the other elements and quantities are unchecked at this one. No measured shift was compared for Tc. Measured with Y alone, in other stacks: −0.14 V for 0.1 nm of its oxide, and −0.22 V for 0.7 nm (Zheng et al., IEEE Transactions on Electron Devices, 2022).", "limits": "There is no silicon channel, gate metal or fixed charge, and the layer was put at the interface by hand. The potentials have no explicit long-range electrostatics. PET-MAD's energies favour large dipoles more than r²SCAN's do, so it probably exaggerates differences between layers. The slab's free faces can set its gap. The melt's height is fixed by an assumed volume for each oxide, which the added thickness mostly repeats.", "note": "This is one small glass. Its step scatters from glass to glass by 0.6 to 1.2 V, depending on the layer, so only the mean of many is a prediction. A state's shares are as the DFT code divides it among the atoms, and another division would give other shares.", "zero_of_the_shifts": "The blank only adds HfO₂ to HfO₂, which should shift nothing, yet its vacuum step lies 0.21 ± 0.05 V from that of the stack with no layer, for an unknown cause. So the zero of these shifts is unsure by about that much, and those from the blank were mostly more negative than the measured ones.", "threshold_shift_of_all_cells_V": {"mean": -0.266, "standard_error": 0.083, "cells": 114, "mean_from_the_stack_with_no_layer": -0.044}, "r2SCAN": {"vacuum_step_hafnia_less_silica_eV": -1.802, "slab_gap_eV": 1.004, "highest_filled_state_shares": {"O": 0.95, "Si": 0.02, "Hf": 0.02, "Tc": 0.01, "Y": 0.0}, "lowest_empty_state_shares": {"O": 0.48, "Si": 0.0, "Hf": 0.02, "Tc": 0.49, "Y": 0.01}, "threshold_shift_V": 0.339, "largest_force_left_eV_per_angstrom": 0.127, "dopants": {"Tc": {"effective_coordination_number": 4.09, "oxygen_bond_angstrom": 1.734, "share_of_its_oxygens_on_Si": 0.0, "share_of_its_oxygens_on_Hf": 0.56}, "Y": {"effective_coordination_number": 5.17, "oxygen_bond_angstrom": 2.239, "share_of_its_oxygens_on_Si": 0.25, "share_of_its_oxygens_on_Hf": 0.58}}, "Si_O_Si_bridges": 43, "oxygens_on_one_Si": 10, "O_O_bonds": 0}, "structure_from_the_learned_potentials": {"cell_angstrom": [10.5, 10.5, 29.0], "elements": "O Si O Si O O Si Si O Si O Si O O O O Si O O O O Si Si O O O Si O O O O O Si O O O O Si O O O O Si O O Si Si Si O O O Si O O Si O O O O O O Si Si O O O O O Si Si Si Si O O O O O Hf O Hf O Hf O O O O Hf O O O Hf O O O Hf Hf O O O O O Hf O O O Hf O O O O O Hf Hf Hf Hf Hf Hf O O Hf O O O O Hf Hf O Hf O O Hf O Hf O O O O Hf Hf Hf O O O O Tc O Y O Y O O O Tc O O O O O", "tags": "11000111100000111010100001100110101010001001010000001100100111111111110012121112111122121221121111122122122212211212212221221212222211112212121111111111111111", "positions_angstrom": [[3.872, 6.845, 13.192], [6.806, 2.168, 11.422], [5.775, 4.204, 5.714], [0.482, 7.724, 6.357], [7.397, 4.171, 7.724], [2.567, 3.803, 10.174], [5.745, 9.892, 11.25], [5.362, 7.191, 12.582], [6.26, 3.389, 12.285], [7.151, 4.893, 6.277], [1.87, 5.605, 8.592], [2.647, 4.184, 8.603], [4.549, 8.046, 6.615], [10.038, 4.964, 7.589], [6.84, 2.478, 9.803], [9.186, 5.375, 12.526], [6.473, 6.478, 9.941], [0.224, 9.252, 5.813], [7.588, 7.659, 9.852], [6.677, 8.81, 7.728], [5.793, 0.911, 11.829], [1.114, 0.074, 6.265], [10.056, 5.0, 5.957], [2.691, 8.866, 8.518], [0.391, 0.531, 7.634], [0.72, 2.563, 11.798], [2.138, 3.636, 11.722], [0.072, 7.45, 7.933], [1.223, 1.496, 5.484], [10.103, 6.092, 10.082], [3.15, 2.592, 12.361], [8.544, 4.627, 5.453], [2.941, 9.365, 10.009], [0.797, 4.043, 5.477], [0.584, 10.01, 12.37], [3.434, 2.932, 5.768], [6.986, 10.067, 10.195], [5.918, 7.465, 7.246], [4.088, 4.281, 7.867], [10.306, 6.548, 5.475], [5.328, 6.602, 11.06], [8.363, 1.619, 7.819], [0.286, 5.98, 8.613], [9.473, 3.72, 10.387], [2.669, 10.062, 6.319], [2.383, 6.296, 13.546], [9.507, 0.617, 8.441], [7.537, 9.067, 9.074], [5.611, 6.534, 8.538], [2.092, 7.518, 6.305], [8.942, 9.605, 8.546], [4.738, 3.371, 6.671], [8.398, 1.882, 11.867], [9.961, 1.183, 9.89], [7.131, 2.637, 8.208], [1.788, 3.089, 7.731], [2.031, 5.012, 12.568], [5.706, 2.26, 7.441], [6.842, 6.506, 6.309], [0.119, 4.139, 14.52], [2.462, 0.38, 10.306], [9.733, 2.278, 11.031], [9.292, 5.022, 14.114], [7.486, 5.297, 10.404], [9.201, 6.226, 15.265], [4.541, 9.397, 10.287], [5.824, 8.765, 12.434], [2.083, 8.284, 10.886], [1.644, 8.78, 12.388], [9.025, 5.183, 10.894], [1.808, 2.898, 6.093], [3.081, 8.616, 6.953], [0.348, 7.454, 17.347], [2.043, 8.968, 23.543], [7.724, 2.158, 18.934], [5.543, 8.966, 23.539], [0.424, 4.911, 17.546], [1.954, 0.846, 18.425], [3.268, 4.891, 17.654], [3.794, 2.568, 23.105], [0.313, 10.127, 17.9], [3.917, 4.028, 19.241], [1.286, 7.458, 13.238], [3.892, 7.534, 17.288], [3.796, 4.038, 21.714], [7.295, 4.036, 21.723], [7.312, 8.844, 19.526], [2.052, 6.525, 23.488], [5.508, 10.04, 19.915], [0.293, 4.04, 21.726], [7.293, 2.564, 23.11], [2.263, 6.081, 15.16], [5.25, 5.674, 15.969], [9.043, 6.524, 23.494], [3.782, 8.715, 19.255], [0.262, 3.994, 19.419], [8.872, 7.66, 18.847], [5.543, 3.256, 18.104], [2.023, 4.666, 19.938], [2.047, 3.716, 23.535], [7.297, 1.311, 21.524], [9.206, 6.24, 17.247], [3.802, 6.566, 21.529], [0.286, 1.314, 21.528], [2.11, 7.586, 19.092], [5.546, 5.155, 22.011], [0.291, 9.286, 21.729], [7.296, 6.564, 21.532], [9.032, 4.863, 19.849], [3.792, 9.286, 21.722], [9.041, 3.715, 23.543], [9.898, 3.269, 16.162], [2.118, 6.364, 17.093], [3.795, 7.817, 23.116], [2.147, 0.829, 12.184], [0.293, 7.819, 23.123], [9.043, 5.156, 22.019], [3.351, 2.123, 18.988], [5.545, 1.272, 23.475], [7.294, 7.816, 23.119], [3.792, 1.311, 21.523], [9.096, 9.983, 19.897], [7.296, 9.283, 21.725], [5.545, 6.522, 23.489], [9.003, 0.804, 18.215], [0.292, 2.568, 23.113], [8.178, 3.943, 14.682], [5.544, 10.4, 22.006], [0.295, 6.567, 21.537], [9.041, 8.967, 23.547], [2.042, 10.403, 22.012], [5.541, 3.714, 23.536], [0.277, 8.564, 19.135], [7.089, 6.049, 17.728], [6.387, 6.352, 13.479], [3.589, 10.174, 17.925], [2.042, 1.276, 23.48], [9.042, 10.403, 22.013], [7.196, 4.101, 18.922], [2.046, 5.156, 22.013], [5.592, 4.958, 19.925], [9.04, 1.273, 23.486], [0.199, 2.15, 18.727], [1.732, 2.439, 16.636], [5.655, 6.987, 16.997], [5.654, 7.755, 18.88], [6.096, 4.384, 14.075], [3.742, 3.67, 14.769], [5.51, 1.083, 18.289], [9.252, 1.472, 16.358], [2.37, 1.243, 14.394], [7.318, 10.127, 17.979], [3.108, 2.28, 15.513], [2.981, 9.648, 12.856], [4.475, 1.47, 16.157], [8.59, 4.192, 17.346], [1.984, 10.028, 19.911], [6.345, 8.157, 16.049]]}, "structure_after_r2SCAN": {"cell_angstrom": [10.5, 10.5, 29.0], "elements": "O Si O Si O O Si Si O Si O Si O O O O Si O O O O Si Si O O O Si O O O O O Si O O O O Si O O O O Si O O Si Si Si O O O Si O O Si O O O O O O Si Si O O O O O Si Si Si Si O O O O O Hf O Hf O Hf O O O O Hf O O O Hf O O O Hf Hf O O O O O Hf O O O Hf O O O O O Hf Hf Hf Hf Hf Hf O O Hf O O O O Hf Hf O Hf O O Hf O Hf O O O O Hf Hf Hf O O O O Tc O Y O Y O O O Tc O O O O O", "tags": "11000111100000111010100001100110101010001001010000001100100111111111110012121112111122121221121111122122122212211212212221221212222211112212121111111111111111", "positions_angstrom": [[3.92, 6.757, 13.216], [6.805, 2.14, 11.403], [5.775, 4.204, 5.714], [0.482, 7.724, 6.357], [7.397, 4.171, 7.724], [2.564, 3.779, 10.172], [5.736, 9.879, 11.254], [5.389, 7.191, 12.583], [6.242, 3.379, 12.221], [7.151, 4.893, 6.277], [1.87, 5.605, 8.592], [2.647, 4.184, 8.603], [4.549, 8.046, 6.615], [10.038, 4.964, 7.589], [6.851, 2.449, 9.798], [9.143, 5.416, 12.474], [6.47, 6.478, 9.929], [0.224, 9.252, 5.813], [7.584, 7.657, 9.855], [6.677, 8.81, 7.728], [5.796, 0.895, 11.839], [1.114, 0.074, 6.265], [10.056, 5.0, 5.957], [2.691, 8.866, 8.518], [0.391, 0.531, 7.634], [0.706, 2.54, 11.797], [2.123, 3.601, 11.71], [0.072, 7.45, 7.933], [1.223, 1.496, 5.484], [10.1, 6.083, 10.078], [3.125, 2.561, 12.37], [8.544, 4.627, 5.453], [2.933, 9.339, 10.009], [0.797, 4.043, 5.477], [0.589, 9.972, 12.423], [3.434, 2.932, 5.768], [6.968, 10.056, 10.194], [5.918, 7.465, 7.246], [4.088, 4.281, 7.867], [10.306, 6.548, 5.475], [5.34, 6.609, 11.065], [8.363, 1.619, 7.819], [0.286, 5.98, 8.613], [9.458, 3.705, 10.392], [2.669, 10.062, 6.319], [2.41, 6.239, 13.541], [9.507, 0.617, 8.441], [7.537, 9.067, 9.074], [5.611, 6.534, 8.538], [2.092, 7.518, 6.305], [8.942, 9.605, 8.546], [4.738, 3.371, 6.671], [8.391, 1.871, 11.889], [9.945, 1.165, 9.903], [7.131, 2.637, 8.208], [1.788, 3.089, 7.731], [2.035, 4.978, 12.555], [5.706, 2.26, 7.441], [6.842, 6.506, 6.309], [0.036, 4.089, 14.429], [2.45, 0.355, 10.316], [9.719, 2.264, 11.032], [9.255, 5.04, 14.032], [7.469, 5.277, 10.36], [9.146, 6.14, 15.263], [4.528, 9.373, 10.31], [5.82, 8.767, 12.451], [2.056, 8.261, 10.875], [1.65, 8.74, 12.387], [9.003, 5.179, 10.848], [1.808, 2.898, 6.093], [3.081, 8.616, 6.953], [0.329, 7.281, 17.338], [2.03, 8.76, 23.501], [7.766, 2.002, 18.896], [5.53, 8.758, 23.497], [0.323, 4.709, 17.457], [1.974, 0.698, 18.424], [3.286, 4.776, 17.66], [3.781, 2.36, 23.063], [0.33, 9.967, 17.863], [3.904, 3.846, 19.233], [1.334, 7.423, 13.259], [3.864, 7.429, 17.213], [3.783, 3.83, 21.672], [7.283, 3.828, 21.681], [7.305, 8.717, 19.484], [2.039, 6.317, 23.446], [5.504, 9.883, 19.876], [0.28, 3.832, 21.685], [7.28, 2.356, 23.068], [2.285, 5.96, 15.142], [5.214, 5.6, 15.88], [9.03, 6.316, 23.453], [3.762, 8.577, 19.235], [0.257, 3.817, 19.343], [8.85, 7.515, 18.822], [5.528, 3.08, 18.078], [1.997, 4.492, 19.883], [2.034, 3.508, 23.493], [7.284, 1.103, 21.482], [9.17, 6.124, 17.25], [3.789, 6.358, 21.487], [0.273, 1.106, 21.487], [2.106, 7.42, 19.048], [5.533, 4.947, 21.969], [0.278, 9.078, 21.687], [7.283, 6.356, 21.49], [9.022, 4.679, 19.777], [3.779, 9.078, 21.68], [9.028, 3.507, 23.501], [9.558, 3.222, 15.94], [2.104, 6.204, 17.078], [3.782, 7.609, 23.074], [2.148, 0.792, 12.185], [0.28, 7.611, 23.081], [9.03, 4.948, 21.977], [3.38, 1.939, 19.05], [5.532, 1.064, 23.433], [7.281, 7.608, 23.077], [3.779, 1.103, 21.481], [9.095, 9.828, 19.85], [7.283, 9.075, 21.683], [5.532, 6.314, 23.447], [9.038, 0.654, 18.146], [0.279, 2.36, 23.071], [8.098, 3.928, 14.561], [5.532, 10.192, 21.964], [0.283, 6.359, 21.495], [9.028, 8.759, 23.505], [2.029, 10.195, 21.97], [5.528, 3.506, 23.494], [0.278, 8.417, 19.106], [7.018, 5.959, 17.724], [6.444, 6.368, 13.461], [3.603, 10.03, 17.892], [2.029, 1.068, 23.438], [9.029, 10.195, 21.971], [7.18, 3.914, 18.933], [2.034, 4.948, 21.971], [5.576, 4.781, 19.89], [9.027, 1.065, 23.444], [0.246, 1.958, 18.728], [2.149, 2.142, 16.711], [5.611, 6.849, 16.972], [5.617, 7.635, 18.85], [5.991, 4.399, 13.962], [3.88, 3.459, 14.788], [5.525, 0.909, 18.24], [9.256, 1.372, 16.301], [2.54, 1.026, 14.373], [7.34, 9.988, 17.935], [3.374, 1.99, 15.479], [3.006, 9.593, 12.814], [4.774, 1.155, 16.022], [8.409, 4.114, 17.269], [1.984, 9.831, 19.875], [6.331, 8.046, 16.074]]}, "run_times": ["melt and quench of 2 cells with the learned potential PET-MAD, 64 runs (158 atoms): 2,080 to 5,128 s each on 4 vCPUs (AMD EPYC, Intel Xeon).", "r²SCAN relaxation, 128 runs (158 atoms): 125 to 677 s each on 16 vCPUs (AMD EPYC, Intel Xeon).", "HSE06 single point, 3 runs (158 atoms): 720 to 1,061 s each on 16 vCPUs (AMD EPYC)."]}